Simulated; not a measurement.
{"formula": "Cu2Al2Te3Se", "space_group": "C2", "property": "point defect", "of": {"defect": "Te vacancy", "site": ["Te", "2a", 0, 0.7421, 0]}, "method": {"name": "r²SCAN+rVV10 supercell at one k-point, searched from several starting structures in PBEsol, corrected for its size, and set against HSE06's band edges", "program": "VASP 6.6.1, with our DFT code for the band edges and the permittivity, and pydefect 0.10.1 for the correction", "known_error": "Seven anion vacancies' levels were 0.6 eV from measured ones on average; formation energies were 0.5 eV off for Schottky and Frenkel pairs, nearly all in halides, and a like calculation of neutral oxygen vacancies was 0.8 eV off."}, "notes": ["Charges from +2 to −2 were calculated, in a supercell of 48 atoms whose images lie 11.0 Å apart. There, at one mean-value k-point, away from Γ, VASP relaxed 15 defect structures with PBEsol, and then, with r²SCAN+rVV10, the best at each charge that the defect held. A relaxation stops, often at its first step in the second functional, once it is predicted to gain under 4 meV more in the first or 8 meV in the second, and that gain is counted. One that runs out of steps may have up to 50 meV left. The size correction (after Kumagai and Oba) uses a static permittivity of 9.7 to 10.1 by axis. Of two sites it is on the one that is lowest at a charge of +2, by 0.40 eV in PBEsol. Its other charges were started only there, and on another site its levels may differ.", "The remaining notes are on the crystal's structure and ground state.", "r²SCAN+rVV10 puts Cu's and Ag's filled d levels too high, so such a compound's gap is typically 0.6 to 1.1 eV too narrow, and can close."], "caution": "Some of these results are doubtful; see the notes after them.", "values": {"host_band_gap_eV": 2.05, "stable_charges": [2, 0, -2], "further_charges_may_be_stable": true, "transition_levels": [{"charges": "+2/0", "above_valence_band_eV": 0.34, "below_conduction_band_eV": 1.7}, {"charges": "0/-2", "above_valence_band_eV": 1.16, "below_conduction_band_eV": 0.88}], "formation_energy_with_fermi_level_at_valence_band_top_eV": {"+2": 2.13, "+1": 3.02, "0": 2.82, "-1": 4.61, "-2": 5.15}, "formation_energy_with_fermi_level_in_mid_gap_eV": 2.82, "growth_for_these_energies": {"favours_the_defect": "most", "chemical_potentials_from_elements_at_0_K_eV": {"Te": -0.24}, "in_equilibrium_with": ["the phases into which the crystal would decompose, in its place", "elemental Cu", "solid CuAlSe₂ from the Materials Project", "solid CuAlTe₂ from the Materials Project", "solid CuAl₅Se₈ (structure by analogy)"]}, "opposite_growth": {"chemical_potentials_from_elements_at_0_K_eV": {"Te": -0.05}, "in_equilibrium_with": ["the phases into which the crystal would decompose, in its place", "solid CuAlSe₂ from the Materials Project", "solid CuAlTe₂ from the Materials Project", "solid CuAl₅Se₈ (structure by analogy)", "solid Cu₅Te₄ from our own calculations"], "adds_to_formation_energy_eV": 0.19}}, "structure": {"cell": {"a": 13.076, "b": 5.901, "c": 5.909, "beta": 116.39}, "sites": [["Cu", "4c", 0.1195, 0, 0.8569], ["Al", "4c", 0.1204, 0.474, 0.3827], ["Te", "2a", 0, 0.7421, 0], ["Te", "4c", 0.2498, 0.7359, 0.7594], ["Se", "2b", 0, 0.236, 0.5]], "relaxed_in": "r²SCAN+rVV10", "starting_structure": "a calculated one from the Open Quantum Materials Database"}, "ground_state": {"method": "r²SCAN+rVV10", "program": "our DFT code", "energy_above_hull_meV_per_atom": 13, "magnetic_order": "none"}, "notes_on_the_results": {"notes": ["Aligned by the mean electrostatic potential, HSE06's valence-band top lies 0.53 eV below r²SCAN+rVV10's, and its conduction-band bottom 0.10 eV above r²SCAN+rVV10's, whose gap is 1.42 eV with the supercell's settings. These values leave out spin–orbit coupling, which narrows the ground state's gap by 0.10 eV. Unless it is said below, a deep level stays put while those edges move, so its depth changes by that edge's shift.", "The level (+2/0) takes more than one electron at once (negative U), and there the charge +1 lies 0.54 eV higher. The level (0/−2) takes more than one electron at once (negative U), and there the charge −1 lies 0.63 eV higher.", "At a charge of +2, one Al atom nearby moves 1.3 Å away from the site, and then has 1 Se at 2.37 Å, 2 Te at 2.57 to 2.61 Å and 1 Cu at 2.68 Å, while one other Al atom moves 1.3 Å away from the site. At a charge of 0, its 2 nearest Cu (at first 2.58 Å away) move about 0.55 Å outwards, and its 2 nearest Al (at first 2.63 Å away) move about 0.5 Å inwards. At a charge of −2, one Cu atom nearby moves 2.8 Å, into the empty site, and then has 2 Al at 2.32 to 2.38 Å and 1 Cu at 2.38 Å, while one other Cu atom moves 1.6 Å.", "These energies put the crystal 13 meV per atom above its competing phases of other formulas, which is within the functional's error, so it is taken as level with them, which narrows the chemical potentials' range or fixes them.", "A separate search, for the crystal's doping limits, found this defect lower, with a formation energy at the valence-band top of 3.73 eV at a charge of −1, though perhaps on another site. So a stable charge or a level may be missing or wrong here.", "The level (+2/0) lies inside r²SCAN's own valence band, and would leave the gap if it moved with that edge to HSE06's. At a charge of −2 it has in effect become Cu on Te's site beside a vacancy of Cu. No barrier to that change was calculated, so a plain vacancy may persist, with other levels. Only the nearest neighbours are listed, so longer bonds may be left out."]}, "run_times": {"this_property": ["Our DFT code, r²SCAN single point, 2 runs (8 atoms): 12 s (48 k-points) and 21 s (200 k-points) on 4 vCPUs (AMD EPYC).", "Our DFT code, r²SCAN single point with band energies, 3 runs (8 atoms): from 11 s (48 k-points, bands at 20 k-points) to 24 s (48 k-points, bands at 106 k-points) on 4 vCPUs (AMD EPYC), summing to 57 s.", "Our DFT code, HSE06 single point with band energies (8 atoms, 75 k-points, bands at 3 k-points): 2.0 min on 16 vCPUs (AMD EPYC).", "Our DFT code, r²SCAN DFPT Γ-point phonons, permittivity and Born charges with their ground state (8 atoms, 128 k-points, further k-points of its own for the field's response): 1.7 min on 16 vCPUs (AMD EPYC).", "pydefect, finite-size charge corrections, 15 runs: 2 to 3 s each on 4 vCPUs, summing to 37 s.", "Its runs, timed or not, include those on the perfect crystal, and any on an element, but not those behind its hull of competing phases."]}}